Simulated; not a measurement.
{"formula": "TlHgICl2", "space_group": "P2_1/m", "property": "spin–orbit splittings at the band edges", "method": {"name": "r²SCAN with spin–orbit coupling", "program": "dft", "known_error": "In our tests on 11 semiconductors with no atom heavier than tellurium, r²SCAN's split-off energies were typically 5% under the measured ones (in Carrier and Wei, arXiv:cond-mat/0403409), while its gaps are usually too narrow, and its spin splittings have had only one test against measurement (Sakano et al., arXiv:1205.3005)."}, "notes": ["The bands, and so the gap, were made self-consistent with spin–orbit coupling, with no atom moved.", "The crystal has an inversion, which with time reversal keeps every level twofold, so no band's spins are split.", "Coordinates of k are in the reciprocal axes of the conventional cell.", "The remaining notes are on the crystal's structure and ground state.", "Without spin–orbit coupling, the gap in r²SCAN+rVV10 of a halide of Tl or Pb is typically about 10% too narrow.", "With spin–orbit coupling a gap in r²SCAN+rVV10 is usually too narrow, so it needn't be nearer the real one than the gap without."], "caution": "The crystal's structure or ground state is in some doubt; see the notes after the results.", "structure": {"cell": {"a": 7.804, "b": 5.497, "c": 7.15, "beta": 92.52}, "sites": [["Tl", "2e", 0.269, 0.25, 0.2773], ["Hg", "2e", 0.0941, 0.25, 0.7879], ["I", "2e", 0.4327, 0.25, 0.7486], ["Cl", "2e", 0.8567, 0.25, 0.5407], ["Cl", "2e", 0.8761, 0.25, 0.0471]], "relaxed_in": "r²SCAN+rVV10", "starting_structure": "a calculated one from the Alexandria database"}, "values": {"r²SCAN_gap_without_the_coupling_eV": 2.78, "r²SCAN_gap_with_the_coupling_eV": 2.63, "valence_top_at": "near k = (0, 0.38, 0.5)", "conduction_bottom_at": "near k = (0, 0.29, 0)", "valence_spin_splitting_meV": 0, "valence_spin_splitting_coefficient_α_eV_Å": 0, "conduction_spin_splitting_meV": 0, "conduction_spin_splitting_coefficient_α_eV_Å": 0}, "ground_state": {"method": "r²SCAN+rVV10", "program": "dft", "energy_above_hull_meV_per_atom": 40, "magnetic_order": "none"}, "notes_on_the_results": {"notes": ["Without the coupling, neither edge is a threefold level that lies clear of the other bands, so no split-off energy is given.", "The remaining notes are on the crystal's structure and ground state.", "The crystal's relaxation moved far from the starting structure.", "The crystal's strongest bonds, judged by their lengths, formed layers before its relaxation, and now form a three-dimensional network."]}, "run_times": {"this_property": ["r²SCAN single point, 2 runs (10 atoms): 14 s (36 k-points) and 27 s (120 k-points) on 4 vCPUs (Intel Xeon).", "r²SCAN single point with band energies (10 atoms, 36 k-points, bands at 94 k-points): 15 s on 16 vCPUs (Intel Xeon).", "r²SCAN single point with band energies, 2 runs (10 atoms, 36 k-points): 24 s (bands at 28 k-points) and 25 s (bands at 27 k-points) on 4 vCPUs (Intel Xeon).", "r²SCAN+SOC single point with band energies (10 atoms, 36 k-points, with a search for the band edges over many further k-points): 19 s on 16 vCPUs (Intel Xeon).", "Together these used 15 vCPU-minutes."]}}